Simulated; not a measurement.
{"material": "amorphous Ge₄₀Si₂₈Se₃₂", "family": "selector and phase-change alloys", "design": {"base": "Se", "second": "Si", "second_percent": 28, "third": "Ge", "third_percent": 40, "fourth": null, "fourth_percent": 0}, "nominal_atomic_percent": {"Ge": 40.0, "Se": 32.0, "Si": 28.0}, "method": "One cell of this glass, which learned potentials quenched from the melt and DFT then relaxed. One cell's values scatter about the glass's. The melts were cooled under a load, which was chosen to bring six trial glasses near their measured densities. So fast a quench leaves more disorder than a real glass has, and the composition may really crystallise or unmix. VASP then calculated the cells in r²SCAN+rVV10 at one k-point, without spin. A cell counts as relaxed if no force is over 0.15 eV/Å. A learned potential proposes how the ions follow a strain or a field, and directions in which it slides are pinned. That can leave one cell's modulus a fifth too high. The moduli are Voigt's averages, an upper bound. Neighbours are counted within 0.4 Å of the sum of their covalent radii but not across four-membered rings, and their means are over the atoms. The mean bond length averages each kind of bond's median. The formation energy is from the elements' crystals and molecules, whose runs had their own cutoff and k-meshes, with no correction. The electrons' responses are plain r²SCAN's. The spectrum is of independent electrons on a finer mesh, with the empty bands raised by HSE06's shift. Tauc's line is fitted where α is 100,000 to 400,000 per cm. The index is at 1550 nm, from that spectrum alone. The index leaves out the defects' absorption, below the Tauc gap or under 0.25 eV in r²SCAN. A nearly gapless cell's index can be a fifth from the others'.", "check_against_measurements": {"summary": "Against measurements on chalcogenide films and glasses, this method's mean error, and its root-mean-square error in a change, were: density 3% low and 4% (32 cases, and 1 with no value); Young's modulus 14% low and 20% (32 cases); index 7% high and 11% (18 cases); dielectric constant κ 4% high and 24% (8 cases, and 2 with no value); Tauc gap 22% low and 29% (27 cases). Over amorphous materials of all sorts, they were 1% high and 2% for 50 bond lengths, and 1% high and 13% for 53 coordination numbers. Between like materials the Tauc gap did no better than predicting no change. There were too few cases to judge dielectric constant κ. No formation energy or thermal conductivity was compared.", "properties": {"density": {"bar": "met", "least_change_taken_as_resolved": "10%"}, "Young's modulus": {"bar": "missed, with an error in a change of 20%, against a bar of 13% and 44% for predicting no change", "least_change_taken_as_resolved": "22%"}, "refractive index": {"bar": "missed, with an error in a change of 11%, against a bar of 3.5% and 22% for predicting no change", "least_change_taken_as_resolved": "13%"}, "mean bond length": {"bar": "missed, with an error in a change of 2.7% among films, against a bar of 2% and 22% for predicting no change", "least_change_taken_as_resolved": "4%"}, "mean coordination number": {"bar": "missed, with an error in a change of 13% (15% among films), against a bar of 10% and 69% for predicting no change", "least_change_taken_as_resolved": "17%"}}, "failed": {"Tauc gap, between like materials": "an error in a change of 29%, against a bar of 9% and 24% for predicting no change"}}, "atoms_in_the_cell": {"Ge": 40, "Se": 32, "Si": 28}, "density_g_per_cm3": 4.254, "youngs_modulus_gpa": 56.89, "mean_coordination": 3.36, "mean_bond_length_angstrom": 2.409, "formation_energy_ev_per_atom": -0.037, "static_dielectric_constant": 14.235, "refractive_index": 3.666, "tauc_gap_ev": 0.91, "bulk_modulus_gpa": 38.783, "shear_modulus_gpa": 22.656, "electronic_dielectric_constant": 11.483, "hse06_gap_between_levels_at_gamma_ev": 0.871, "failures": [], "structure_from_the_learned_potential": {"cubic_cell_side_angstrom": 13.496, "positions_angstrom": {"Ge": [[6.731, 0.664, 11.54], [0.751, 5.341, 4.112], [12.702, 7.728, 10.663], [6.03, 6.411, 9.868], [8.986, 12.508, 1.657], [11.277, 6.291, 12.101], [0.455, 12.737, 12.273], [2.197, 7.5, 0.544], [5.647, 12.363, 12.929], [9.73, 10.28, 6.956], [11.165, 1.897, 0.626], [6.274, 2.994, 12.206], [0.102, 6.619, 8.632], [13.043, 11.059, 4.24], [9.635, 4.296, 11.064], [11.0, 7.329, 5.199], [7.379, 0.73, 2.654], [5.324, 0.36, 1.371], [13.407, 11.542, 10.171], [0.651, 1.679, 12.096], [12.223, 8.448, 1.845], [9.493, 3.528, 1.338], [7.711, 3.213, 2.916], [6.227, 5.192, 2.301], [5.286, 6.862, 12.162], [9.558, 10.528, 9.37], [7.18, 10.045, 12.616], [12.346, 0.059, 9.15], [0.452, 6.701, 2.026], [4.451, 2.451, 0.273], [8.151, 4.374, 12.956], [10.713, 4.769, 5.3], [2.877, 10.138, 11.437], [12.791, 5.234, 0.371], [10.556, 2.063, 11.728], [11.136, 9.397, 3.767], [12.988, 4.148, 8.521], [12.285, 3.77, 3.695], [12.594, 2.206, 10.305], [6.137, 6.261, 4.64]], "Se": [[9.765, 12.978, 9.213], [12.403, 0.576, 6.856], [7.542, 8.938, 2.603], [6.852, 4.668, 6.283], [2.802, 12.203, 12.653], [2.201, 4.581, 11.6], [6.267, 10.273, 5.5], [1.16, 3.55, 6.854], [2.471, 6.551, 8.784], [4.44, 3.498, 8.538], [10.957, 5.314, 2.108], [5.475, 0.147, 9.576], [5.444, 0.195, 6.147], [8.212, 3.35, 9.211], [8.969, 1.562, 6.018], [1.526, 8.827, 5.929], [11.759, 13.195, 3.869], [0.96, 8.729, 12.27], [1.324, 1.971, 2.04], [3.791, 12.747, 2.792], [3.948, 2.915, 4.491], [9.112, 7.915, 6.809], [10.804, 4.46, 7.676], [1.771, 13.49, 5.262], [8.257, 7.351, 10.162], [1.909, 10.499, 9.283], [2.1, 0.442, 8.842], [5.629, 9.953, 9.098], [3.865, 9.086, 1.233], [0.245, 10.442, 1.717], [12.171, 10.195, 7.109], [3.765, 6.521, 4.933]], "Si": [[2.904, 2.363, 11.9], [7.457, 0.135, 5.009], [6.864, 8.122, 6.048], [7.051, 6.323, 0.25], [4.844, 9.138, 12.65], [12.44, 11.748, 0.36], [5.432, 7.936, 7.968], [10.895, 10.416, 12.672], [8.283, 8.305, 0.525], [12.958, 8.008, 6.674], [1.078, 1.292, 6.981], [9.099, 10.544, 3.13], [8.282, 11.354, 5.185], [2.341, 3.809, 3.033], [3.831, 0.644, 4.579], [11.213, 13.25, 1.68], [3.255, 7.587, 6.93], [10.61, 8.235, 0.027], [13.328, 2.84, 0.515], [9.063, 0.16, 11.354], [7.55, 9.532, 10.3], [6.182, 3.996, 9.963], [8.524, 3.647, 5.105], [11.638, 9.948, 10.5], [3.46, 5.724, 13.12], [4.03, 4.458, 1.511], [3.81, 1.7, 9.778], [8.955, 11.795, 12.854]]}}, "structure_relaxed_by_dft": {"cubic_cell_side_angstrom": 13.44, "positions_angstrom": {"Ge": [[6.69, 0.691, 11.533], [0.666, 5.349, 4.221], [12.633, 7.671, 10.699], [6.046, 6.275, 9.743], [8.923, 12.475, 1.655], [11.188, 6.269, 12.067], [0.471, 12.716, 12.241], [2.19, 7.49, 0.578], [5.537, 12.318, 12.841], [9.693, 10.235, 6.919], [11.113, 1.933, 0.637], [6.234, 3.042, 12.152], [0.063, 6.598, 8.639], [13.058, 11.124, 4.226], [9.595, 4.215, 10.625], [10.967, 7.309, 5.061], [7.304, 0.76, 2.599], [5.245, 0.401, 1.336], [13.37, 11.496, 10.167], [0.641, 1.703, 12.058], [12.262, 8.48, 1.896], [9.443, 3.581, 1.219], [7.69, 3.237, 2.834], [6.188, 5.174, 2.247], [5.292, 6.751, 12.06], [9.536, 10.455, 9.336], [7.189, 9.904, 12.553], [12.224, 0.032, 9.158], [0.477, 6.679, 2.108], [4.422, 2.523, 0.31], [8.238, 4.404, 12.69], [10.713, 4.724, 5.221], [2.915, 10.101, 11.48], [12.797, 5.282, 0.346], [10.441, 2.058, 11.689], [11.158, 9.479, 3.785], [12.825, 4.132, 8.533], [12.24, 3.65, 3.586], [12.484, 2.189, 10.303], [6.126, 6.224, 4.59]], "Se": [[9.662, 12.923, 9.163], [12.313, 0.513, 6.858], [7.558, 8.852, 2.595], [6.817, 4.635, 6.281], [2.76, 12.115, 12.804], [2.108, 4.597, 11.557], [6.246, 10.253, 5.534], [1.047, 3.538, 6.832], [2.449, 6.558, 8.77], [4.302, 3.439, 8.468], [10.938, 5.303, 2.068], [5.297, 0.04, 9.666], [5.491, 0.292, 6.164], [7.99, 2.883, 9.09], [9.064, 1.552, 5.831], [1.534, 8.869, 5.959], [11.799, 13.247, 3.83], [0.983, 8.755, 12.277], [1.362, 2.006, 2.025], [3.789, 12.706, 2.842], [3.981, 2.95, 4.459], [9.121, 7.861, 6.747], [10.65, 4.542, 7.618], [1.788, 0.021, 5.283], [8.272, 7.223, 10.084], [1.934, 10.452, 9.308], [2.026, 0.421, 8.866], [5.595, 9.842, 9.065], [3.978, 8.965, 1.282], [0.34, 10.5, 1.732], [12.133, 10.121, 7.117], [3.734, 6.472, 4.862]], "Si": [[2.892, 2.415, 11.881], [7.44, 0.17, 4.948], [6.873, 8.072, 5.971], [7.072, 6.247, 0.197], [4.897, 9.044, 12.612], [12.392, 11.741, 0.377], [5.433, 7.843, 7.894], [10.849, 10.39, 12.656], [8.318, 8.218, 0.518], [12.905, 7.951, 6.617], [1.027, 1.283, 7.001], [9.076, 10.506, 3.114], [8.246, 11.332, 5.155], [2.285, 3.866, 3.08], [3.842, 0.694, 4.601], [11.148, 13.235, 1.674], [3.227, 7.51, 6.861], [10.661, 8.202, 0.076], [13.274, 2.892, 0.533], [9.013, 0.134, 11.328], [7.542, 9.394, 10.249], [6.12, 3.851, 9.835], [8.496, 3.654, 5.039], [11.613, 9.898, 10.486], [3.411, 5.726, 13.053], [3.954, 4.515, 1.538], [3.73, 1.693, 9.777], [8.88, 11.72, 12.812]]}}, "run_times": ["melt and quench on a learned NEP in LAMMPS, and an anneal on PET-MAD-S 1.6, 6 runs (100 atoms): 973 to 1,011 s each on 4 vCPUs (Intel Xeon).", "r²SCAN+rVV10 relaxation in VASP, 6 runs (100 atoms): 304 to 685 s each on 16 vCPUs (AMD EPYC, Intel Xeon).", "r²SCAN response to a field in VASP, 4 runs (100 atoms): 1,346 to 2,437 s each on 16 vCPUs (AMD EPYC, Intel Xeon).", "r²SCAN+rVV10 force constants in VASP, 4 runs (100 atoms): 460 to 1,010 s each on 16 vCPUs (AMD EPYC, Intel Xeon).", "r²SCAN+rVV10 elastic constants in VASP, 6 runs (100 atoms): 604 to 1,267 s each on 16 vCPUs (AMD EPYC).", "HSE06 levels in VASP, 4 runs (100 atoms): 100 to 171 s each on 16 vCPUs (AMD EPYC, Intel Xeon).", "r²SCAN optical spectrum in VASP, 4 runs (100 atoms): 321 to 481 s each on 16 vCPUs (AMD EPYC, Intel Xeon)."]}